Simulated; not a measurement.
{"formula": "Ba2CoRuO6", "space_group": "C2/m", "property": "lattice thermal conductivity", "of": {"temperature_K": 300}, "method": {"name": "the phonons' Boltzmann equation with three-phonon, four-phonon and isotope scattering but none by spins, and wave-like tunnelling between branches, on forces from r²SCAN+U", "program": "The DFT code, phono3py 4.13 and FourPhonon 1.3, with our own scripts for the force constants", "known_error": "Our test against measurement left out runs that failed such a check."}, "notes": ["The crystal is taken as perfectly ordered, and any mixing of its elements on one kind of site, as in a solid solution, would usually lower the conductivity, and greatly if their masses differ widely.", "The forces are those of the antiferromagnetic state that was calculated, at 0 K. Heat that the spins carry is left out, and so is their scattering of phonons. That scattering would lower the lattice's part, above all where the spins are disordered. In our test at 300 K, MnF₂, MnO and MnTe, and NiO and Fe₂O₃ with a U, came out at 0.7 to 1.4 times their measured conductivities, but Cr₂O₃ at 3.4 times.", "An element's sites are numbered in the order in which the structure lists them.", "Wavevectors q are in the reciprocal axes of the conventional cell.", "The remaining notes are on the crystal's structure and ground state.", "r²SCAN+U can choose the wrong magnetic order, or give one to a crystal that really has none.", "With a U, an order of the d orbitals can distort a crystal far more than it really does."], "caution": "Some of these results are doubtful; see the notes after them.", "structure": {"cell": {"a": 9.806, "b": 5.789, "c": 10.046, "beta": 110.58}, "sites": [["Ba", "4i", 0.1262, 0, 0.3892], ["Ba", "4i", 0.2915, 0, 0.8604], ["Co", "2a", 0, 0, 0], ["Co", "2d", 0, 0.5, 0.5], ["Ru", "4i", 0.4041, 0, 0.2301], ["O", "4i", 0.1944, 0, 0.1229], ["O", "4i", 0.3969, 0, 0.6305], ["O", "8j", 0.0536, 0.2588, 0.88], ["O", "8j", 0.1218, 0.2772, 0.6292]], "relaxed_in": "r²SCAN+U (U = 2.3 eV on Co)", "starting_structure": "a guess, made by putting other elements into another crystal's structure, and relaxing or resizing it with learned potentials"}, "values": {"conductivity_W_per_m_K": null}, "ground_state": {"method": "r²SCAN+U", "program": "dft", "energy_above_hull_meV_per_atom": 0, "magnetic_order": "antiferromagnetic", "kind_of_order_is_decided_in_this_method": false}, "notes_on_the_results": {"notes": ["Those differ slightly, which adds to the error of any difference between the runs, and can by itself fail a check.", "The conductivity isn't settled, since the fitted force constants miss the cubic forces by 26.9%, where the limit is 25%. That is a failure of the fit, which in a magnet or a metal can come of the electrons changing their state as the atoms move.", "The solution itself came to 3.96 W/(m K), as a mean over directions. That and the figures below may be far off, and count as no values. The force constants were fitted to the forces in 36 randomly displaced supercells, with Born charges found by perturbation theory with PBEsol+U, on the crystal as relaxed in that, with a U of 3.32 eV on Co and 3.5 eV on Ru.", "By direction, the solution came to 4.05 W/(m K) along a, 3.45 along b and 4.09 along c, and its principal values are 3.45, 3.80 and 4.63. The lowest lies along b.", "The heat capacity is 2.49 MJ/(m³ K). In displacements as large as classical thermal motion's, the cubic forces are 17% of the harmonic ones. The strongest bonds set that figure, which says little of a loosely held atom. Over all the modes, most of which carry little heat, the phonons' widths are on average 1.5% of their frequencies. Four-phonon collisions make 5% of the scattering of those that carry the heat.", "Half of the heat is carried by phonons below 59 cm⁻¹, and nine tenths below 250, in a spectrum that reaches 690. Half is carried by free paths of over 26 nm, in modes that hold 0.86% of the heat capacity. Half is carried by phonons that are faster than 2.6 km/s, and half by those that live longer than 9.9 ps. These medians follow whichever modes still carry the heat, so more scattering can raise them.", "By frequency, in steps of 50 cm⁻¹ from zero, the shares of the heat are 41, 31, 7, 7, 4, 3 and 3%, with 4% above 350. By branch, counted from the lowest at each wavevector, the first 6 carry 18, 21, 22, 3, 3 and 2%, and the other 54 together 30%.", "These are the 8 modes with the largest shares of the heat on this mesh of 350 wavevectors, each with its number of equivalent wavevectors, its frequency, speed and lifetime, and their joint share: branch 3 at q = (1/5, 0, 0), ×2, 41 cm⁻¹, 5.5 km/s, 31 ps, 3.9%; branch 3 at q = (0, 0, 1/5), ×2, 42 cm⁻¹, 5.5 km/s, 29 ps, 3.5%; branch 3 at q = (0, 1/7, 0), ×2, 44 cm⁻¹, 5.2 km/s, 20 ps, 2.8%; branch 3 at q = (1/5, 0, −1/5), ×2, 44 cm⁻¹, 5.2 km/s, 23 ps, 2.7%; branch 3 at q = (1/5, 1/7, 0), ×4, 59 cm⁻¹, 5.0 km/s, 13 ps, 2.6%; branch 1 at q = (1/5, 0, 0), ×2, 23 cm⁻¹, 3.5 km/s, 45 ps, 2.3%; branch 3 at q = (0, 1/7, 1/5), ×4, 55 cm⁻¹, 4.6 km/s, 12 ps, 2.0%; branch 2 at q = (0, 1/7, 1/5), ×4, 36 cm⁻¹, 3.1 km/s, 25 ps, 1.9%. The modes nearest Γ also stand for the longer waves that the mesh misses, so their shares, and those of the lowest frequencies, depend on the mesh.", "It would be 6% higher without four-phonon scattering, the same with one isotope of each element, and the same by relaxation times, which treat every collision as resisting the flow. Tunnelling between modes gives 9% of it, or 0.35 W/(m K), which is left out of the shares of the heat above. Our own correction for the longest sound waves, which phono3py's mesh samples poorly, gives 14% of the conductivity. In grains of 100 nm, whose walls scatter every phonon, it is 2.95 W/(m K), or 74% as much. That includes 0.35 W/(m K) of tunnelling, which was calculated again with the walls' scattering added to the modes' widths. Of the heat in those grains, tunnelling aside, half is carried below 73 cm⁻¹ and nine tenths below 293, and the lowest three branches carry 49%. With tunnelling, the conductivity within such a grain is 2.93 W/(m K) along a, 2.60 along b and 3.12 along c. Tunnelling isn't calculated again for the mean values without four-phonon scattering and with one isotope of each element, but is held at 0.35 W/(m K).", "By the fitted force constants, the lowest optical mode at Γ is 74 cm⁻¹, with 61% of its kinetic energy on Ba (45% on Ba2 and 16% on Ba1), 23% on O (11% on O3) and 16% on Ru; and the lowest mode of the waves that double the cell, at q = (0, 0, 1/2), is 43 cm⁻¹, moving the atoms mostly along b, with 49% of its kinetic energy on Ba (43% on Ba2), 21% on Ru, 20% on O (12% on O3) and 10% on Co (10% on Co1). A mode can be low because its atoms are heavy, so these shares needn't show which atom is held most loosely.", "A separate calculation of its harmonic spectrum, by frozen waves, found no imaginary mode at its own wavevectors.", "The remaining notes are on the crystal's structure and ground state.", "The crystal's relaxation began in space group R-3m with 20 atoms in the primitive cell, and didn't keep that symmetry.", "The magnetic order is undecided, since the states that were compared may fill their orbitals differently.", "Against the structure on which the magnetic orders were first compared, the lowest one's relaxation strains the crystal by up to 2.3% and shifts atoms by up to 0.18 Å.", "The crystal has moments on Ru, which has no U, and in our tests on such compounds the gap in r²SCAN+U was typically a third of HSE06's.", "The ground state leaves out spin–orbit coupling, which is strong on Ru, and can change or remove the moments, and with them the order and any gap."]}, "run_times": {"this_property": ["Drawing of randomly displaced supercells: 2 s on 4 vCPUs (AMD EPYC).", "r²SCAN+U single point, 36 runs (spin-polarised): from 99 s (120 atoms, 3 k-points) to 35 min (200 atoms, 9 k-points) on 16 vCPUs (AMD EPYC), summing to 4.7 h.", "r²SCAN+U single point, with its SCF unconverged, 2 runs (160 atoms, 4 k-points, spin-polarised): 34 to 39 min each on 16 vCPUs (AMD EPYC).", "r²SCAN+U single point, 3 runs (4 k-points, spin-polarised): from 28 min (200 atoms) to 1.8 h (160 atoms) on 32 vCPUs, summing to 3.0 h.", "r²SCAN+U single point (160 atoms, 6 k-points, spin-polarised): 85 min on 16 vCPUs (AMD EPYC).", "PBEsol+U single point, 2 runs (40 atoms, 16 k-points, spin-polarised): 34 to 37 s each on 4 vCPUs (AMD EPYC).", "PBEsol+U single point, 2 runs (40 atoms, spin-polarised): 34 s (96 k-points) and 49 s (80 k-points) on 16 vCPUs (AMD EPYC).", "PBEsol+U search for the lowest filling of the orbitals (40 atoms, 9 k-points, spin-polarised, light settings): 67 s on 4 vCPUs (AMD EPYC).", "PBEsol+U relaxation (40 atoms, 36 k-points, spin-polarised, 7 steps): 33 s on 16 vCPUs (AMD EPYC).", "PBEsol+U single point with band energies, 2 runs (40 atoms, 80 k-points, spin-polarised): 57 s (bands at 40 k-points) and 89 s (bands at 109 k-points) on 16 vCPUs (AMD EPYC).", "PBEsol+U DFPT permittivity and Born charges with their ground state (40 atoms, 80 k-points, further k-points of its own for the field's response, spin-polarised): 3.1 min on 16 vCPUs (AMD EPYC).", "phono3py and FourPhonon, phonon Boltzmann transport with three-phonon scattering and randomly sampled four-phonon processes, after a fit of force constants to given forces (20 atoms, 350 three-phonon q-points): 10 min on 16 vCPUs (AMD EPYC).", "Together these used 218 vCPU-hours."]}}